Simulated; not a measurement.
{"formula": "FeRu2O6", "space_group": "P4_2/mnm", "property": "electric field gradients and quadrupole couplings", "method": {"name": "r²SCAN+U (U = 2.5 eV on Fe)", "program": "dft", "known_error": "In our tests on 74 crystals, none a known magnet or with a U, 83 quadrupole couplings lay typically 10% from the measured ones, but small ones can be far off, and in four salts with nearly degenerate d orbitals Fe's Mössbauer splittings were mostly 1.6 to 3 times too large."}, "notes": ["The gradients are for atoms at rest. Vzz is the tensor's principal value of largest size. A coupling is the size of eQVzz/h, for the isotope's tabulated quadrupole moment Q (Stone, IAEA, INDC(NDS)-0833, 2021). A site's number counts its element's sites in the structure's order.", "The gradients are those of the magnetic state, whose order, uneven filling of the orbitals or slight distortion can give a site a gradient or an asymmetry that the structure's symmetry forbids. Where it makes a site's atoms differ, the largest is given. An NQR line leaves out the hyperfine field of that order, which would split it.", "The remaining notes are on the crystal's structure and ground state.", "r²SCAN+U can choose the wrong magnetic order, or give one to a crystal that really has none."], "caution": "Some of these results are doubtful; see the notes after them.", "structure": {"cell": {"a": 4.544, "c": 9.163}, "sites": [["Fe", "2a", 0, 0, 0], ["Ru", "4e", 0, 0, 0.3309], ["O", "4f", 0.3111, 0.3111, 0], ["O", "8j", 0.3001, 0.3001, 0.3307]], "relaxed_in": "r²SCAN+U (U = 2.5 eV on Fe)", "starting_structure": "a guess, made by putting other elements into another crystal's structure, and relaxing or resizing it with learned potentials"}, "values": {"sites": {"Fe": {"Vzz_1e21_V_per_m2": -2.39, "asymmetry": 0.31}, "Ru": {"Vzz_1e21_V_per_m2": 5.41, "asymmetry": 0.86, "isotope": "101Ru", "quadrupole_coupling_size_MHz": 60.2, "highest_NQR_line_MHz": 16.3}, "O1": {"Vzz_1e21_V_per_m2": -7.95, "asymmetry": 0.1, "Vzz_axis": "at right angles to c", "isotope": "17O", "quadrupole_coupling_size_MHz": 4.92, "highest_NQR_line_MHz": 1.47}, "O2": {"Vzz_1e21_V_per_m2": -6.49, "asymmetry": 0.7, "Vzz_axis": "at right angles to c", "isotope": "17O", "quadrupole_coupling_size_MHz": 4.02, "highest_NQR_line_MHz": 1.12}}}, "ground_state": {"method": "r²SCAN+U", "program": "dft", "energy_above_hull_meV_per_atom": 0, "magnetic_order": "antiferromagnetic"}, "notes_on_the_results": {"notes": ["By Löwdin's projections, O1's p orbital along the axis of Vzz holds 1.76 electrons, and the two across it 1.59 each on average; O2's p orbital along the axis of Vzz holds 1.73 electrons, and the two across it 1.60 each on average. These counts move charge from anions to cations, so they compare only between sites with like neighbours, and to about 0.03 electron. In our tests an imbalance of under 0.2 electron followed the gradient poorly.", "At Fe and Ru, a coarser mesh of k-points may change the gradient by up to a quarter, or by 0.04 × 10²¹ V/m² where it is small.", "Where the asymmetry is near 1, Vzz's sign and axis say little.", "The remaining notes are on the crystal's structure and ground state.", "The electrons with a U may settle in several states, and this is the lowest that a search found in this cell.", "The crystal comes out as a metal with its U, which suits insulators: a U favours moments, and an order of charges or orbitals that would open a gap can be missed.", "The ground state leaves out spin–orbit coupling, which is strong on Ru, and can change or remove the moments, and with them the order and any gap."]}, "run_times": {"this_property": ["r²SCAN+U single point with electric field gradients, 2 runs (18 atoms, spin-polarised): 44 s (486 k-points) and 82 s (980 k-points) on 16 vCPUs (AMD EPYC).", "r²SCAN+U single point (18 atoms, 486 k-points, spin-polarised): 79 s on 16 vCPUs (AMD EPYC).", "Together these used 55 vCPU-minutes."]}}